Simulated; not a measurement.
{"formula": "C2H8CuMoN2O4", "space_group": "P2_1/c", "property": "one free layer's structure and bands, and the energy to peel it off the crystal", "method": {"name": "r²SCAN+rVV10, with HSE06 for the gap that is marked so", "program": "dft", "known_error": "Layers with moments or a Hubbard U are all but untested against measurement, and in our tests of r²SCAN+rVV10 on others its exfoliation energies lay within the wide scatter of measurements for three crystals and 35% under the one measurement for a fourth, the gaps of 11 monolayers were on average a fifth narrower than tunnelling spectra give on a substrate (which itself narrows them), and the ionisation energies of three dichalcogenides were within 0.15 eV of the usual values on a substrate, so that with the narrow gaps their affinities came out 0.4 to 0.6 eV too large, while wide-gap BN's ionisation energy was 1.5 eV too small. Those tests were all without HSE06."}, "notes": ["The layers touch through hydrogen atoms and may be held by hydrogen bonds, which hold none of the crystals in our tests.", "The layer's values leave out spin–orbit coupling.", "The free layer keeps the order of spins that it has within the crystal, and no other was tried.", "The shortest contact between the crystal's layers is H–H.", "The layer was relaxed with about 14 Å of vacuum between its images, keeping its symmetry, and wasn't tested for distortions or unstable vibrations. Its cell is converged to about 0.3% by its stress, with any steps made between relaxations in fixed cells.", "The space group and the ground state are the bulk crystal's, as are the sizes of the errors in the later notes, though their warnings about the method hold for the layer too.", "The remaining notes are on the crystal's structure and ground state.", "r²SCAN binds monovalent Cu in oxides too weakly against divalent Cu and the metal, by about 0.1 eV for each Cu atom in our test against measurement. So it makes Cu₂O unstable against CuO and Cu, though the real one is stable.", "Without a U, the gap in r²SCAN+rVV10 of a compound with moments on an open d shell can be several times too narrow.", "r²SCAN+rVV10 can choose the wrong magnetic order, or give one to a crystal that really has none."], "caution": "Some of these results are doubtful; see the notes after them.", "structure": {"free_layer": {"layer_group_in_its_standard_setting": "p2_1/b11", "cell": {"a": 7.591, "b": 9.282, "gamma": 90.0}, "columns": ["element", "x", "y", "height_Å", "moment_within_its_sphere_μB"], "atoms": [["N", 0.3999, 0.9333, -3.11, 0.04], ["N", 0.8999, 0.5667, -3.11, 0.04], ["N", 0.3712, 0.1731, -1.552, 0.04], ["N", 0.8712, 0.3269, -1.552, 0.04], ["N", 0.1288, 0.673, 1.552, 0.04], ["N", 0.6288, 0.8269, 1.552, 0.04], ["N", 0.1001, 0.4333, 3.11, 0.04], ["N", 0.6001, 0.0667, 3.11, 0.04], ["H", 0.395, 0.0737, -4.805, 0.0], ["H", 0.895, 0.4263, -4.805, 0.0], ["H", 0.2052, 0.0746, -3.762, 0.0], ["H", 0.7052, 0.4254, -3.762, 0.0], ["H", 0.3308, 0.846, -3.441, 0.0], ["H", 0.8308, 0.654, -3.441, 0.0], ["H", 0.3897, 0.2965, -3.357, 0.0], ["H", 0.8897, 0.2035, -3.357, 0.0], ["H", 0.0311, 0.5884, -3.259, 0.0], ["H", 0.5311, 0.9116, -3.259, 0.0], ["H", 0.0699, 0.3165, -2.978, 0.0], ["H", 0.5699, 0.1835, -2.978, 0.0], ["H", 0.2486, 0.2131, -1.381, 0.0], ["H", 0.7486, 0.2869, -1.381, 0.0], ["H", 0.4546, 0.2231, -0.897, 0.0], ["H", 0.9546, 0.2769, -0.897, 0.0], ["H", 0.0454, 0.7231, 0.897, 0.0], ["H", 0.5454, 0.7769, 0.897, 0.0], ["H", 0.2514, 0.7131, 1.381, 0.0], ["H", 0.7514, 0.7869, 1.381, 0.0], ["H", 0.4301, 0.8165, 2.978, 0.0], ["H", 0.9301, 0.6835, 2.978, 0.0], ["H", 0.4689, 0.0884, 3.259, 0.0], ["H", 0.9689, 0.4116, 3.259, 0.0], ["H", 0.1103, 0.7965, 3.357, 0.0], ["H", 0.6103, 0.7035, 3.357, 0.0], ["H", 0.1692, 0.346, 3.441, 0.0], ["H", 0.6692, 0.154, 3.441, 0.0], ["H", 0.2948, 0.5746, 3.762, 0.0], ["H", 0.7948, 0.9254, 3.762, 0.0], ["H", 0.105, 0.5737, 4.805, 0.0], ["H", 0.605, 0.9263, 4.805, 0.0], ["Cu", 0.3632, 0.9614, -1.146, 0.66], ["Cu", 0.8632, 0.5386, -1.146, 0.66], ["Cu", 0.1368, 0.4614, 1.146, 0.66], ["Cu", 0.6368, 0.0386, 1.146, 0.66], ["Mo", 0.3566, 0.5892, -1.545, 0.01], ["Mo", 0.8566, 0.9108, -1.545, 0.01], ["Mo", 0.1434, 0.0892, 1.545, 0.01], ["Mo", 0.6434, 0.4108, 1.545, 0.01], ["C", 0.3488, 0.0687, -3.77, 0.0], ["C", 0.8488, 0.4313, -3.77, 0.0], ["C", 0.4263, 0.1911, -2.952, 0.0], ["C", 0.9263, 0.3089, -2.952, 0.0], ["C", 0.0737, 0.6911, 2.952, 0.0], ["C", 0.5737, 0.8089, 2.952, 0.0], ["C", 0.1512, 0.5687, 3.77, 0.0], ["C", 0.6512, 0.9313, 3.77, 0.0], ["O", 0.2876, 0.6211, -3.183, 0.01], ["O", 0.7876, 0.8789, -3.183, 0.01], ["O", 0.0508, 0.0125, -1.552, 0.0], ["O", 0.5508, 0.4875, -1.552, 0.0], ["O", 0.1807, 0.4926, -0.744, 0.05], ["O", 0.6807, 0.0074, -0.744, 0.05], ["O", 0.3948, 0.759, -0.741, 0.06], ["O", 0.8948, 0.741, -0.741, 0.06], ["O", 0.1052, 0.259, 0.741, 0.06], ["O", 0.6052, 0.241, 0.741, 0.06], ["O", 0.3193, 0.9926, 0.744, 0.05], ["O", 0.8193, 0.5074, 0.744, 0.05], ["O", 0.4492, 0.5125, 1.552, 0.0], ["O", 0.9492, 0.9875, 1.552, 0.0], ["O", 0.2124, 0.1211, 3.183, 0.01], ["O", 0.7124, 0.3789, 3.183, 0.01]], "relaxed_in": "r²SCAN+rVV10"}, "bulk_crystal": {"cell": {"a": 9.72, "b": 9.336, "c": 7.617, "beta": 109.07}, "sites": [["N", "4e", 0.1605, 0.1812, 0.1925], ["N", "4e", 0.3369, 0.5525, 0.7464], ["H", "4e", 0.0874, 0.2226, 0.0743], ["H", "4e", 0.1394, 0.2301, 0.3004], ["H", "4e", 0.3171, 0.1899, 0.0591], ["H", "4e", 0.3538, 0.1915, 0.7499], ["H", "4e", 0.3568, 0.5778, 0.6256], ["H", "4e", 0.3737, 0.6357, 0.8362], ["H", "4e", 0.3981, 0.0956, 0.4616], ["H", "4e", 0.5168, 0.0931, 0.3246], ["Cu", "4e", 0.1231, 0.5302, 0.6964], ["Mo", "4e", 0.1758, 0.6006, 0.2234], ["C", "4e", 0.3126, 0.2018, 0.1999], ["C", "4e", 0.4039, 0.0857, 0.3215], ["O", "4e", 0.0841, 0.0045, 0.8487], ["O", "4e", 0.0825, 0.7331, 0.6507], ["O", "4e", 0.1849, 0.5075, 0.0281], ["O", "4e", 0.351, 0.6367, 0.3746]], "relaxed_in": "r²SCAN+rVV10", "starting_structure": "a measured one from the Crystallography Open Database"}}, "values": {"exfoliation_energy_meV_per_Å2": 15.8, "exfoliation_energy_meV_per_atom": 16, "layer_band_gap_eV": 1.73, "layer_gap_is_direct": true, "layer_least_direct_gap_within_one_spin_eV": 1.87, "layer_valence_top_at": "Γ", "layer_conduction_bottom_at": "Γ", "layer_band_gap_hse06_eV": 3.91, "layer_ionisation_energy_eV": 4.95, "layer_electron_affinity_eV": 3.22, "layer_magnetic_order": "ferromagnetic", "layer_net_moment_μB_per_formula_unit": 1.0, "layer_thickness_between_outermost_nuclei_Å": 9.61, "layer_strain_when_freed_percent": {"least": -0.6, "greatest": -0.3}, "layer_spacing_in_the_crystal_Å": 9.19, "shortest_contact_between_layers_Å": 2.28}, "ground_state": {"method": "r²SCAN+rVV10", "program": "dft", "energy_above_hull_meV_per_atom": 121, "magnetic_order": "ferromagnetic", "kind_of_order_is_decided_in_this_method": false}, "notes_on_the_results": {"notes": ["The edges of the layer's gap belong to opposite spins.", "Where the edges lie is less sure than the gap, since other valleys may come close.", "In HSE06, by the DFT code, at the same positions and without spin–orbit coupling, the layer's gap is 3.91 eV. The crystal's gap in HSE06 is 3.94 eV.", "The remaining notes are on the crystal's structure and ground state.", "The magnetic order is undecided, since the lowest states are too close to rank with confidence."]}, "run_times": {"this_property": ["r²SCAN+rVV10 single point, 8 runs (72 atoms, spin-polarised): from 17 s (3×3×3 k-mesh) to 30 s (9 k-points, cell with vacuum) on 16 vCPUs (AMD EPYC), summing to 3.1 min.", "r²SCAN+rVV10 relaxation in a fixed cell, 5 runs (72 atoms, spin-polarised): from 40 s (9 k-points, cell with vacuum, 5 steps) to 60 s (9 k-points, cell with vacuum, 9 steps) on 16 vCPUs (AMD EPYC), summing to 4.0 min.", "r²SCAN+rVV10 single point with band energies, 2 runs (72 atoms, 9 k-points, spin-polarised, cell with vacuum): 48 s (bands at 12 k-points) and 86 s (bands at 40 k-points) on 16 vCPUs (AMD EPYC).", "HSE06 single point with band energies, 2 runs (72 atoms, bands at 1 k-point, spin-polarised): 44 s (12 k-points) and 91 s (4 k-points, cell with vacuum) on 32 vCPUs (AMD EPYC).", "Together these used 3.7 vCPU-hours."]}}